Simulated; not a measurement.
{"formula": "Rb2KSbF6", "space_group": "R3", "property": "electric field gradients and quadrupole couplings", "method": {"name": "r²SCAN", "program": "dft", "known_error": "In our tests on 74 crystals, 83 quadrupole couplings of various elements lay typically 10% from the measured ones, and within 25% four times in five, though small ones can be far off."}, "notes": ["The gradients are for atoms at rest. Vzz is the tensor's principal value of largest size. A coupling is the size of eQVzz/h, for the isotope's tabulated quadrupole moment Q (Stone, IAEA, INDC(NDS)-0833, 2021). A site's number counts its element's sites in the structure's order.", "Spin–orbit coupling is left out, which can move the gradients at and beside Sb. In our tests it moved some heavy elements' by next to nothing, and Bi's in Bi₂Se₃ by over half.", "The remaining notes are on the crystal's structure and ground state.", "The gap of a halide in r²SCAN is typically 25 to 35% too narrow, by our tests."], "values": {"sites": {"Rb1": {"Vzz_1e21_V_per_m2": 0.151, "asymmetry": 0.0, "isotope": "87Rb", "quadrupole_coupling_size_MHz": 0.488, "highest_NQR_line_MHz": 0.244}, "Rb2": {"Vzz_1e21_V_per_m2": 3.75, "asymmetry": 0.0, "isotope": "87Rb", "quadrupole_coupling_size_MHz": 12.1, "highest_NQR_line_MHz": 6.04}, "K": {"Vzz_1e21_V_per_m2": 0.072, "asymmetry": 0.0, "isotope": "39K", "quadrupole_coupling_size_MHz": 0.104, "highest_NQR_line_MHz": 0.052}, "Sb": {"Vzz_1e21_V_per_m2": -18.8, "asymmetry": 0.0, "Vzz_axis": "along c", "isotope": "121Sb", "quadrupole_coupling_size_MHz": 247, "highest_NQR_line_MHz": 74.1}, "F1": {"Vzz_1e21_V_per_m2": 3.46, "asymmetry": 0.08}, "F2": {"Vzz_1e21_V_per_m2": 9.67, "asymmetry": 0.08}}}, "structure": {"cell": {"a": 6.723, "c": 15.042}, "sites": [["Rb", "3a", 0, 0, 0], ["Rb", "3a", 0, 0, 0.4954], ["K", "3a", 0, 0, 0.2451], ["Sb", "3a", 0, 0, 0.7498], ["F", "9b", 0.0789, 0.3583, 0.7976], ["F", "9b", 0.1368, 0.7266, 0.3273]], "relaxed_in": "r²SCAN", "starting_structure": "a calculated one from the Alexandria database"}, "ground_state": {"method": "r²SCAN", "program": "dft", "energy_above_hull_meV_per_atom": 53, "magnetic_order": "none"}, "notes_on_the_results": {"notes": ["By Löwdin's projections, Sb's p orbital along the axis of Vzz holds 0.60 electrons, and the two across it 0.46 each on average. These counts move charge from anions to cations, so they compare only between sites with like neighbours, and to about 0.03 electron. In our tests an imbalance of under 0.2 electron followed the gradient poorly."]}, "run_times": {"this_property": ["r²SCAN single point with electric field gradients (10 atoms, 6×6×6 k-mesh): 21 s on 4 vCPUs (Intel Xeon).", "r²SCAN single point (10 atoms, 6×6×6 k-mesh): 33 s on 4 vCPUs (Intel Xeon).", "Together these used 3.6 vCPU-minutes."]}}